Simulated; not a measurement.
{"material": "amorphous In₅₀Zn₂₂Sn₂₀Ga₈ oxide", "family": "amorphous oxide semiconductors", "design": {"base": "In", "second": "Ga", "second_percent": 8, "third": "Sn", "third_percent": 20, "fourth": "Zn", "fourth_percent": 22}, "nominal_atomic_percent": {"Ga": 3.21, "In": 20.08, "O": 59.84, "Sn": 8.03, "Zn": 8.84}, "method": "One cell of this glass, which learned potentials quenched from the melt and DFT then relaxed. One cell's values scatter about the glass's. Springs kept the hot anions from pairing. So fast a quench leaves more disorder than a real glass has, and the composition may really crystallise or unmix. VASP then calculated the cells in r²SCAN+rVV10 at one k-point, without spin. A cell counts as relaxed if no force is over 0.15 eV/Å. A learned potential proposes how the ions follow a strain or a field, and directions in which it slides are pinned. That can leave one cell's modulus a fifth too high. The moduli are Voigt's averages, an upper bound. Neighbours are counted within 1.32 times the cation's usual distance to its three nearest anions, and their means are over the cations. The mean bond length averages each kind of bond's median. The formation energy is from the elements' crystals and molecules, whose runs had their own cutoff and k-meshes, with no correction. The electrons' responses are plain r²SCAN's. ε∞ is from our DFT code, by perturbation theory on a 3×3×3 mesh, with the cells as VASP had relaxed them. The ions' part of κ is VASP's, with Born charges from a finite field at one k-point. The spectrum is VASP's, of independent electrons on a 3×3×3 mesh, with the empty bands raised by HSE06's shift. Tauc's line is fitted where α is 30,000 to 200,000 per cm, and no gap is given where it ends well below the cells' lowest transitions. The index is at 633 nm, from our DFT code's ε∞, with that spectrum's dispersion.", "check_against_measurements": {"summary": "Against measurements on dense films and bulk glasses of oxides and oxynitrides, this method's mean error, and its root-mean-square error in a change, were: density 1% low and 5% (45 cases); Young's modulus 18% low and 21% (29 cases); index 1% high and 3% (34 cases); dielectric constant κ 3% low and 37% (76 cases); Tauc gap 13% low and 23% (31 cases, and 1 with no value). Over amorphous materials of all sorts, they were 1% high and 2% for 50 bond lengths, and 1% high and 13% for 53 coordination numbers. No formation energy or thermal conductivity was compared. Those cases had ε∞ from VASP's finite field at one k-point, so the index and κ with our DFT code's ε∞ haven't been compared with measurements.", "properties": {"density": {"bar": "met", "least_change_taken_as_resolved": "12%"}, "Young's modulus": {"bar": "missed, with an error in a change of 21% (23% among films), against a bar of 11% and 64% for predicting no change", "least_change_taken_as_resolved": "26%"}, "refractive index": {"bar": "missed, with an error in a change of 4.1% among films, against a bar of 3.5% and 19% for predicting no change", "least_change_taken_as_resolved": "7%"}, "dielectric constant κ": {"bar": "missed, with an error in a change of 37% (45% among films), against a bar of 15% and 90% for predicting no change", "least_change_taken_as_resolved": "57%"}, "mean bond length": {"bar": "missed, with an error in a change of 2.7% among films, against a bar of 2% and 22% for predicting no change", "least_change_taken_as_resolved": "4%"}, "mean coordination number": {"bar": "missed, with an error in a change of 13% (15% among films), against a bar of 10% and 69% for predicting no change", "least_change_taken_as_resolved": "17%"}}}, "atoms_in_the_cell": {"Ga": 3, "In": 19, "O": 58, "Sn": 8, "Zn": 9}, "density_g_per_cm3": 6.494, "youngs_modulus_gpa": 112.873, "mean_coordination": 5.231, "mean_bond_length_angstrom": 2.085, "formation_energy_ev_per_atom": -1.775, "static_dielectric_constant": 17.292, "refractive_index": 2.148, "bulk_modulus_gpa": 103.583, "shear_modulus_gpa": 42.807, "electronic_dielectric_constant": 4.341, "hse06_gap_between_levels_at_gamma_ev": 2.244, "failures": [], "structure_from_the_learned_potential": {"cubic_cell_side_angstrom": 10.763, "positions_angstrom": {"Ga": [[3.813, 3.062, 8.237], [4.666, 8.694, 8.775], [8.358, 2.595, 4.595]], "In": [[2.684, 10.383, 2.973], [10.688, 10.514, 0.303], [10.417, 6.682, 9.852], [0.926, 5.34, 6.97], [3.398, 5.708, 9.7], [7.604, 6.832, 4.267], [2.469, 2.95, 4.414], [10.632, 0.123, 5.221], [0.065, 3.362, 9.988], [4.349, 0.343, 6.147], [5.245, 8.043, 1.269], [0.046, 1.93, 2.409], [9.898, 8.091, 6.623], [7.909, 10.202, 2.387], [2.177, 8.711, 6.446], [4.368, 5.585, 6.525], [4.937, 5.052, 2.465], [4.771, 8.206, 4.541], [9.173, 0.933, 8.385]], "O": [[1.457, 9.063, 1.9], [4.214, 1.689, 4.394], [3.151, 9.827, 4.973], [3.518, 9.86, 7.845], [8.506, 5.304, 3.329], [1.487, 1.053, 1.105], [5.585, 9.31, 6.134], [9.93, 3.081, 3.837], [1.318, 4.598, 5.071], [3.151, 7.071, 5.475], [0.191, 8.825, 4.761], [1.739, 3.423, 2.423], [4.271, 6.946, 8.21], [6.933, 9.125, 0.869], [9.06, 10.383, 6.83], [0.973, 7.371, 7.484], [8.876, 10.432, 9.992], [8.389, 3.181, 6.335], [5.065, 6.098, 0.363], [4.008, 0.703, 1.744], [3.277, 1.759, 9.592], [6.518, 8.628, 8.759], [9.824, 2.094, 0.533], [1.704, 6.668, 10.583], [9.75, 5.961, 5.991], [4.086, 8.822, 2.733], [5.982, 6.591, 5.677], [8.593, 8.308, 3.103], [7.238, 4.089, 0.679], [7.988, 8.291, 5.797], [3.009, 1.775, 7.041], [6.321, 1.076, 6.535], [7.121, 5.528, 8.105], [9.997, 8.267, 0.553], [2.092, 3.982, 10.68], [6.327, 10.487, 3.793], [4.629, 3.147, 1.789], [9.996, 10.532, 2.307], [4.038, 8.712, 10.477], [0.485, 6.405, 2.995], [0.342, 1.739, 8.685], [1.321, 1.111, 4.031], [5.189, 3.597, 6.997], [8.694, 0.708, 4.534], [10.349, 5.037, 0.604], [10.384, 4.863, 8.574], [7.946, 6.547, 10.674], [0.988, 10.411, 6.917], [7.953, 2.441, 9.058], [2.757, 4.654, 7.816], [4.067, 4.519, 4.508], [6.693, 2.874, 3.839], [7.104, 1.174, 1.559], [3.061, 5.985, 2.294], [9.197, 7.791, 8.589], [5.88, 6.825, 2.992], [1.329, 9.882, 9.703], [4.803, 4.08, 9.533]], "Sn": [[7.321, 10.302, 5.665], [8.075, 8.557, 10.117], [6.512, 5.187, 9.974], [5.572, 1.487, 2.77], [3.044, 2.294, 0.803], [2.015, 0.529, 8.443], [10.53, 8.357, 2.697], [1.409, 5.28, 1.467]], "Zn": [[5.389, 3.165, 5.171], [2.208, 8.608, 0.153], [8.735, 4.844, 7.283], [10.204, 5.007, 4.232], [7.855, 2.3, 0.248], [6.826, 7.391, 7.282], [6.868, 2.716, 7.508], [8.521, 5.358, 1.454], [2.3, 6.101, 4.078]]}}, "structure_relaxed_by_dft": {"cubic_cell_side_angstrom": 10.749, "positions_angstrom": {"Ga": [[3.787, 3.064, 8.222], [4.666, 8.699, 8.759], [8.354, 2.576, 4.608]], "In": [[2.681, 10.321, 3.015], [10.65, 10.507, 0.275], [10.384, 6.656, 9.841], [0.927, 5.344, 6.958], [3.4, 5.716, 9.68], [7.629, 6.799, 4.266], [2.47, 2.951, 4.399], [10.622, 0.142, 5.194], [0.048, 3.346, 9.999], [4.352, 0.362, 6.166], [5.232, 8.019, 1.273], [0.04, 1.929, 2.397], [9.895, 8.11, 6.619], [7.893, 10.177, 2.406], [2.197, 8.695, 6.451], [4.361, 5.582, 6.494], [4.989, 5.019, 2.424], [4.813, 8.2, 4.555], [9.098, 0.993, 8.358]], "O": [[1.45, 9.084, 1.873], [4.218, 1.685, 4.403], [3.179, 9.815, 4.996], [3.507, 9.878, 7.847], [8.524, 5.254, 3.346], [1.414, 1.132, 0.984], [5.587, 9.292, 6.186], [9.969, 3.028, 3.909], [1.345, 4.609, 5.066], [3.164, 7.068, 5.463], [0.206, 8.826, 4.736], [1.731, 3.422, 2.415], [4.256, 6.952, 8.176], [6.936, 9.086, 0.886], [9.041, 10.383, 6.839], [0.975, 7.37, 7.473], [8.837, 10.443, 9.957], [8.408, 3.119, 6.374], [5.069, 6.104, 0.321], [3.939, 0.685, 1.76], [3.267, 1.747, 9.562], [6.522, 8.613, 8.758], [9.741, 2.135, 0.565], [1.694, 6.662, 10.557], [9.737, 5.958, 5.985], [4.064, 8.758, 2.752], [5.997, 6.57, 5.66], [8.596, 8.275, 3.097], [7.154, 4.108, 0.76], [7.991, 8.285, 5.777], [2.968, 1.794, 7.008], [6.322, 1.087, 6.559], [7.109, 5.497, 8.08], [9.981, 8.272, 0.537], [2.094, 3.98, 10.649], [6.289, 10.433, 3.812], [4.613, 3.112, 1.783], [9.976, 10.526, 2.294], [4.041, 8.723, 10.469], [0.52, 6.413, 2.978], [0.308, 1.735, 8.678], [1.341, 1.099, 3.996], [5.162, 3.6, 6.973], [8.664, 0.673, 4.51], [10.336, 5.032, 0.618], [10.378, 4.846, 8.565], [7.979, 6.513, 10.637], [0.979, 10.392, 6.888], [7.912, 2.516, 9.089], [2.749, 4.662, 7.807], [4.078, 4.512, 4.484], [6.697, 2.842, 3.822], [7.03, 1.123, 1.545], [3.102, 5.948, 2.254], [9.187, 7.785, 8.567], [5.921, 6.792, 2.967], [1.308, 9.868, 9.664], [4.802, 4.057, 9.525]], "Sn": [[7.312, 10.282, 5.681], [8.074, 8.554, 10.104], [6.518, 5.161, 9.957], [5.527, 1.455, 2.775], [3.029, 2.286, 0.785], [1.983, 0.539, 8.418], [10.526, 8.354, 2.686], [1.426, 5.275, 1.452]], "Zn": [[5.399, 3.169, 5.152], [2.2, 8.609, 0.123], [8.743, 4.82, 7.281], [10.236, 4.985, 4.23], [7.789, 2.312, 0.297], [6.831, 7.374, 7.276], [6.825, 2.761, 7.53], [8.517, 5.346, 1.467], [2.333, 6.122, 4.04]]}}, "run_times": ["r²SCAN response to a field in our DFT code, 4 runs (97 to 102 atoms): 27 to 31 s each on one H100."]}